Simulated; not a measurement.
{"formula": "CuInTe2", "space_group": "I-42d", "property": "sound speeds, the Debye temperature, and rough estimates of the thermal conductivity", "method": {"name": "Christoffel's equation for sound, starting from the crystal as relaxed in vdW-DF3-opt2", "program": "VASP 6.6.1", "run_in": "vdW-DF3-opt2", "by_quantity": ["Debye temperature, longitudinal speed of sound, transverse speed of sound: vdW-DF3-opt2, from the elastic constants"], "in_general": "The elastic constants, from strained cells in the ground state's own method, give the speeds and the Debye temperature. Cahill's model gives the conductivity of a glass, and Slack's formula a rough one for the crystal, with no scattering calculated and the anharmonicity guessed from Poisson's ratio. In our test on 51 measured crystals, with r²SCAN's elastic constants, Slack's was typically off by a factor of 2.6, either way. The ground state's own program gives the stresses. Our own scripts fit the elastic constants to them, and apply the published formulas."}, "structure": {"cell": {"a": 6.24, "c": 12.525}, "sites": [["Cu", "4a", 0, 0, 0], ["In", "4b", 0, 0, 0.5], ["Te", "8d", 0.214, 0.25, 0.125]], "relaxed_in": "vdW-DF3-opt2", "starting_structure": "a measured one from the Crystallography Open Database"}, "values": {"longitudinal_sound_speed_of_a_polycrystal_in_km/s": 3.48, "shear_sound_speed_of_a_polycrystal_in_km/s": 1.79, "Debye_mean_of_the_sound_speeds_in_km/s": 1.98, "highest_sound_speed_in_any_direction_in_km/s": 3.71, "lowest_sound_speed_in_any_direction_in_km/s": 1.38, "acoustic_impedance_of_a_polycrystal_in_MRayl": 20.6, "Debye_temperature_from_the_elastic_constants_in_K": 189, "least_lattice_thermal_conductivity_at_300_K_by_Cahill's_model_in_W/(m_K)": 0.39, "lattice_thermal_conductivity_at_300_K_by_Slack's_formula_in_W/(m_K)": null}, "notes_on_the_results": {"notes": ["Sound, from the elastic constants by VASP's vdW-DF3-opt2: in a polycrystal 3.48 km/s lengthwise and 1.79 in shear, from a bulk modulus of 46.5 GPa, a shear modulus of 18.8 GPa and a density of 5.91 g/cm³. Its acoustic impedance is 20.6 MRayl.", "The three waves' speeds in km/s are 3.24, 2.12 and 2.10 along a; 3.23, 2.10 and 2.10 along c. Over all directions they range from 1.38 to 3.71.", "Debye temperature: 189 K, from a mean speed of 1.98 km/s, which is over the single crystal's directions and weights the slowest waves most.", "Cahill's model gives 0.39 W/(m K) at 300 K for the conductivity that its lattice would have as a glass, which is roughly the least that it could have.", "In vdW-DF3-opt2 it is a metal, whose electrons carry and scatter heat, so Slack's estimate is left out."]}, "run_times": {"this_calculation": ["The learned potential PET-OMat, finite-difference Hessian to precondition DFT's relaxation, 4 runs (8 atoms): 9 s each on 4 vCPUs (Intel Xeon), summing to 36 s.", "VASP, vdW-DF3-opt2 relaxation in a fixed cell for the elastic constants, 4 runs (8 atoms, 11×11×11 k-mesh, 3 steps): 12 to 32 min each on 16 vCPUs, summing to 89 min.", "Together these used 24 vCPU-hours."]}}